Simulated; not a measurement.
{"formula": "CaBiO3", "space_group": "R3", "property": "lattice thermal conductivity", "of": {"temperature_K": 600}, "method": {"name": "the phonons' Boltzmann equation with three-phonon, four-phonon and isotope scattering, and wave-like tunnelling between branches, on forces from r²SCAN", "program": "The DFT code, phono3py 4.13 and FourPhonon 1.3, with our own scripts for the force constants", "known_error": "In our test of r²SCAN near 300 K on 7 crystals with such strongly damped phonons, it was typically a factor of 1.4 from the measured value, and mostly too low."}, "notes": ["The crystal is taken as perfectly ordered, and any mixing of its elements on one kind of site, as in a solid solution, would usually lower the conductivity, and greatly if their masses differ widely.", "The conductivity is a mean over directions, for the perfect lattice as it is at 0 K, whether or not that survives to this temperature.", "The force constants were fitted to the forces in 142 randomly displaced supercells, with Born charges found by perturbation theory with r²SCAN.", "The strongest bonds set the cubic forces' share, which says little of a loosely held atom.", "The carriers' medians are weighted by the heat that each mode carries, and that of the free path needn't be the product of the other two. These medians follow whichever modes still carry the heat, so more scattering can raise them.", "Branches are counted from the lowest at each wavevector.", "The phonons' mesh has 1,089 wavevectors, and a listed mode's share of the heat is that of all its equivalent wavevectors together. The modes nearest Γ also stand for the longer waves that the mesh misses, so their shares, and those of the lowest frequencies, depend on the mesh.", "Tunnelling between branches is in the conductivity, and is left out of the shares of the heat and of the medians.", "An element's sites are numbered in the order in which the structure lists them.", "Wavevectors q are in the reciprocal axes of the conventional cell.", "The vibrations are calculated without spin–orbit coupling, which can shift them with such heavy atoms.", "The remaining notes are on the crystal's structure and ground state.", "The gap in r²SCAN is typically 20 to 30% too narrow, by our tests."], "caution": "Some of these results are doubtful; see the notes after them.", "values": {"conductivity_W_per_m_K": 2.1, "conductivity_by_axis_W_per_m_K": {"a": 2.2, "b": 2.2, "c": 1.8}, "isotopically_pure_conductivity_W_per_m_K": 2.1, "conductivity_in_100_nm_grains_W_per_m_K": 1.7, "conductivity_by_axis_within_one_100_nm_grain_W_per_m_K": {"a": 1.8, "b": 1.8, "c": 1.5}, "frequency_below_which_heat_is_carried_in_100_nm_grains_cm-1": {"50%": 52, "90%": 181}, "percent_of_heat_by_the_lowest_three_branches_in_100_nm_grains": 81, "lattice_thermal_diffusivity_mm2_per_s": 0.79, "isochoric_heat_capacity_MJ_per_m3_K": 2.65, "heat_carriers": {"median_free_path_nm": 22, "median_speed_km_per_s": 2.4, "median_lifetime_ps": 7.5, "percent_of_heat_capacity_that_carries_half_the_heat": 0.46}, "frequency_below_which_heat_is_carried_cm-1": {"50%": 47, "90%": 111}, "percent_of_heat_by_frequency_cm-1": {"0 to 25": 14, "25 to 50": 43, "50 to 75": 25, "75 to 100": 6, "100 to 125": 3, "125 to 150": 0, "150 to 175": 1, "175 to 200": 1, "200 to 225": 1, "225 to 250": 1, "over 250": 5}, "percent_of_heat_by_branch": {"1": 27, "2": 29, "3": 30, "4": 2, "5": 2, "6": 2, "7 to 30": 9}, "modes_that_carry_the_most_heat": [{"branch": 3, "at": "q = (1/11, 0, 0)", "equivalent_wavevectors": 6, "frequency_cm-1": 33, "speed_km_per_s": 5.3, "lifetime_ps": 19, "percent_of_heat": 8.4}, {"branch": 1, "at": "q = (1/11, 0, 0)", "equivalent_wavevectors": 6, "frequency_cm-1": 15, "speed_km_per_s": 2.6, "lifetime_ps": 36, "percent_of_heat": 3.7}, {"branch": 3, "at": "q = (1/11, 0, 1/3)", "equivalent_wavevectors": 6, "frequency_cm-1": 48, "speed_km_per_s": 4.8, "lifetime_ps": 8.3, "percent_of_heat": 3.2}, {"branch": 2, "at": "q = (1/11, 0, 0)", "equivalent_wavevectors": 6, "frequency_cm-1": 18, "speed_km_per_s": 3.0, "lifetime_ps": 22, "percent_of_heat": 3.1}, {"branch": 2, "at": "q = (0, 1/11, 1/3)", "equivalent_wavevectors": 6, "frequency_cm-1": 27, "speed_km_per_s": 2.8, "lifetime_ps": 22, "percent_of_heat": 2.9}, {"branch": 3, "at": "q = (0, 0, 1/3)", "equivalent_wavevectors": 2, "frequency_cm-1": 34, "speed_km_per_s": 4.4, "lifetime_ps": 19, "percent_of_heat": 2.8}, {"branch": 3, "at": "q = (0, 1/11, 1/3)", "equivalent_wavevectors": 6, "frequency_cm-1": 47, "speed_km_per_s": 4.7, "lifetime_ps": 7.5, "percent_of_heat": 2.7}, {"branch": 1, "at": "q = (0, 1/11, 1/3)", "equivalent_wavevectors": 6, "frequency_cm-1": 23, "speed_km_per_s": 2.4, "lifetime_ps": 28, "percent_of_heat": 2.7}], "heat_capacity_weighted_anharmonic_linewidth_percent_of_frequency": 6.5, "cubic_forces_at_classical_thermal_displacements_percent_of_harmonic": 26, "four_phonon_percent_of_heat_carrying_phonons_scattering": 11, "tunnelling_percent_of_conductivity": 25}, "structure": {"cell": {"a": 5.818, "c": 15.287}, "sites": [["Ca", "3a", 0, 0, 0], ["Ca", "3a", 0, 0, 0.494], ["Bi", "3a", 0, 0, 0.2181], ["Bi", "3a", 0, 0, 0.7081], ["O", "9b", 0.0443, 0.7081, 0.7734], ["O", "9b", 0.0612, 0.3761, 0.2813]], "relaxed_in": "r²SCAN", "starting_structure": "a calculated one from the Alexandria database"}, "ground_state": {"method": "r²SCAN", "program": "dft", "energy_above_hull_meV_per_atom": 20, "magnetic_order": "none"}, "notes_on_the_results": {"notes": ["The conductivity would be 9% higher without four-phonon scattering, and unchanged in the relaxation-time approximation.", "Our own correction for the longest sound waves, which phono3py's mesh samples poorly, gives 11% of the conductivity.", "The grains' walls are taken to scatter every phonon. The conductivity in grains includes 0.52 W/(m K) of tunnelling, which was calculated again with the walls' scattering added to the modes' widths. The values by axis within one grain include tunnelling.", "Tunnelling isn't calculated again for the mean values without four-phonon scattering and with one isotope of each element, but is held at 0.52 W/(m K).", "By the fitted force constants, the lowest optical mode at Γ is 113 cm⁻¹, moving the atoms mostly along c, with 78% of its kinetic energy on Bi (55% on Bi1 and 23% on Bi2), 11% on O and 11% on Ca; and the lowest mode of the waves that double the cell, at q = (1/2, 0, 1/2), is 64 cm⁻¹, with 67% of its kinetic energy on Bi (53% on Bi1 and 14% on Bi2), 21% on O (14% on O2) and 12% on Ca. A mode can be low because its atoms are heavy, so these shares needn't show which atom is held most loosely.", "At 600 K its phonons are strongly damped. Heat then also shifts their frequencies, which is left out, and can change the value by a third or more.", "A separate calculation of its harmonic spectrum, by frozen waves, found no imaginary mode at its own wavevectors.", "The remaining notes are on the crystal's structure and ground state.", "The crystal lies 20 meV per atom above another structure of this formula, one from OQMD in space group R3 too but with its atoms arranged differently."]}, "run_times": {"this_property": ["Drawing of randomly displaced supercells: 2 s on 4 vCPUs (AMD EPYC).", "r²SCAN single point, 88 runs: from 6 s (40 atoms, 12 k-points) to 24 s (50 atoms, 3×3×3 k-mesh) on 16 vCPUs, summing to 15 min.", "r²SCAN single point, 58 runs: from 11 s (30 atoms, 12 k-points) to 24 s (40 atoms, 9 k-points) on 4 vCPUs (AMD EPYC), summing to 17 min.", "r²SCAN DFPT permittivity and Born charges with their ground state (10 atoms, 100 k-points, further k-points of its own for the field's response): 16 s on 16 vCPUs (AMD EPYC).", "phono3py and FourPhonon, phonon Boltzmann transport with three-phonon scattering and randomly sampled four-phonon processes, after a fit of force constants to given forces (10 atoms, 1,089 three-phonon q-points): 7.2 min on 16 vCPUs (AMD EPYC).", "Together these used 7.1 vCPU-hours."]}}